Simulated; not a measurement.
{"formula": "MgCdO2", "space_group": "Cm", "property": "point defect", "of": {"defect": "Cd on Mg's site", "site": ["Mg", "2a", 0.2581, 0, 0.7583]}, "method": {"name": "r²SCAN supercell at one k-point, searched from several starting structures in PBEsol, relaxed in VASP, given its energies by single points in our DFT code, corrected for its size, and set against HSE06's band edges", "program": "VASP 6.6.1 for the supercells' structures, with our DFT code for their energies, our DFT code for the band edges and the permittivity, and pydefect 0.10.1 for the correction", "known_error": "This sort of defect wasn't checked systematically, but donors' levels deeper than 0.1 eV were 0.4 eV from measured ones on average, and anion vacancies' 0.6 eV; formation energies were 0.5 eV off for Schottky and Frenkel pairs, nearly all in halides, and a like calculation of neutral oxygen vacancies was 0.8 eV off. All those tests but the oxygen vacancies' had VASP's energies for the supercells, and not our DFT code's. The cells weren't relaxed again in our DFT code, which would usually change the energies only slightly."}, "notes": ["An electron that might trap itself beside it wasn't sought. Only the nearest neighbours are listed, so longer bonds may be left out. HSE06 often makes so wide a gap too narrow, by a few tenths of an eV or, in the widest, by over 2 eV, so levels may lie further from one edge or both than is given, and one just inside the true gap may be missed. The edges' error also passes into the formation energies of charged states, and of those with a shallow or localised carrier.", "The remaining notes are on the crystal's structure and ground state.", "The gap of an oxide of Zn, Cd, In or tetravalent Sn in r²SCAN is often half the real one."], "caution": "Some of these results are doubtful; see the notes after them.", "values": {"host_band_gap_eV": 2.42, "stable_charges": [0], "transition_levels": [], "formation_energy_with_fermi_level_at_valence_band_top_eV": {"0": -0.02}, "formation_energy_with_fermi_level_in_mid_gap_eV": -0.02, "growth_for_these_energies": {"favours_the_defect": "most", "chemical_potentials_from_elements_at_0_K_eV": {"Cd": 0.0, "Mg": -3.43}, "in_equilibrium_with": ["the phases into which the crystal would decompose, in its place", "solid CdO from the Materials Project", "solid MgO from the Materials Project"]}}, "structure": {"cell": {"a": 11.229, "b": 3.363, "c": 5.952, "beta": 99.67}, "sites": [["Mg", "2a", 0, 0, 0], ["Mg", "2a", 0.2581, 0, 0.7583], ["Cd", "2a", 0.5074, 0, 0.5137], ["Cd", "2a", 0.7488, 0, 0.2342], ["O", "2a", 0.0811, 0, 0.7308], ["O", "2a", 0.3088, 0, 0.4593], ["O", "2a", 0.549, 0, 0.1668], ["O", "2a", 0.8222, 0, 0.9148]], "relaxed_in": "r²SCAN", "starting_structure": "a calculated one from the Alexandria database"}, "ground_state": {"method": "r²SCAN", "program": "our DFT code", "energy_above_hull_meV_per_atom": 121, "magnetic_order": "none"}, "notes_on_the_results": {"notes": ["Charges from +2 to −2 were calculated, in a supercell of 72 atoms whose images lie 10.1 Å apart. There, at one mean-value k-point, away from Γ, VASP relaxed 18 defect structures with PBEsol, and then, with r²SCAN, the best at each charge that the defect held. A relaxation stops, often at its first step in the second functional, once it is predicted to gain under 4 meV more in the first or 8 meV in the second, and that gain is counted. One that runs out of steps may have up to 50 meV left. The size correction (after Kumagai and Oba) uses a static permittivity of 7.3 to 8.1 by axis. Of two sites it is on the one that is lowest at a charge of 0, by 0.01 eV in PBEsol. Its other charges were started only there, and on another site its levels may differ.", "Aligned by the mean electrostatic potential, HSE06's valence-band top lies 0.72 eV below r²SCAN's, and its conduction-band bottom 0.25 eV above r²SCAN's, whose gap is 1.45 eV with the supercell's settings. Unless it is said below, a deep level stays put while those edges move, so its depth changes by that edge's shift.", "The formation energies and levels are from single points in our DFT code with r²SCAN, at the same k-point, on the structures that VASP relaxed: the perfect cell's and the defect's at charges of +2 and 0, and also as the trapped hole distorts it. The elements' energies are our DFT code's too, as the chemical potentials are. The structures, the spins and the orbitals that decide which states count are VASP's. So are r²SCAN's own gap and band edges above, and the energy by which the perfect crystal traps a carrier, which therefore compares only roughly with the energies here.", "At a charge of 0, it has 4 O at 2.17 Å, where Mg had 4 O at 1.96 to 2.00 Å. At a charge of +1 the defect has the localised hole. 43% of its orbital is on one O, with 25% in all on two more O nearby. The first O's bond to Mg, of 1.95 Å, lengthens by 0.10 Å, and its 3 bonds to Cd, of 2.18 Å, lengthen by between 0.08 and 0.15 Å.", "These energies put the crystal 121 meV per atom above its competing phases of other formulas, so it is taken as level with them, which narrows the chemical potentials' range or fixes them.", "These further numbers aren't settled. The distortion that traps the hole costs 0.57 eV, so that its light would peak at 1.71 eV.", "A hole traps itself beside it by 0.13 eV, and in the perfect crystal by perhaps 0.16 eV, both by VASP, so the defect hardly binds it, and the energy and levels at a charge of +1 aren't counted.", "These numbers aren't settled, and are only for information. With the Fermi level at the valence-band top, the formation energy came out at 0.85 eV at a charge of +2 and −0.16 eV at +1. A localised carrier's energy is from an orbital of the distorted cell without it, and moves with its band edge from r²SCAN to HSE06. Counted from the valence-band top, the runs put the level (+1/0) at 0.14 eV.", "O₂ is taken as no richer than at 1000 K and 1 bar, and all else is at 0 K. No growth is in equilibrium with so unstable a crystal. Its own atoms' chemical potentials are on average 0.12 eV higher than those that are used, and one element's may be many times that, which would shift the formation energies, but not the levels. When neutral it costs about nothing, so it mixes freely with the host.", "The remaining notes are on the crystal's structure and ground state.", "Another structure of this formula, one from OQMD in space group R-3m, lies 62 meV per atom below the crystal."]}, "run_times": {"this_property": ["Our DFT code, r²SCAN single point (8 atoms, 80 k-points): 5 s on 4 vCPUs (AMD EPYC).", "Our DFT code, HSE06 single point (8 atoms, 128 k-points): 41 s on 16 vCPUs (AMD EPYC).", "Our DFT code, r²SCAN single point with band energies (8 atoms, 225 k-points, bands at 4 k-points): 7 s on 4 vCPUs (AMD EPYC).", "Our DFT code, r²SCAN DFPT Γ-point phonons, permittivity and Born charges with their ground state (8 atoms, 216 k-points, further k-points of its own for the field's response): 83 s on 16 vCPUs (AMD EPYC).", "pydefect, finite-size charge corrections, 18 runs: 2 to 3 s each on 4 vCPUs, summing to 46 s.", "Our DFT code, r²SCAN single point, 4 runs (72 atoms, 1 k-point): from 26 s to 53 s on 4 vCPUs (Intel Xeon), summing to 2.9 min.", "Our DFT code, r²SCAN single point with band energies (8 atoms, 225 k-points, bands at 19 k-points): 28 s on 4 vCPUs (Intel Xeon).", "Its runs, timed or not, include those on the perfect crystal, and any on an element, but not those behind its hull of competing phases."]}}